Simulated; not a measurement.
{"formula": "Fr2CdH4", "space_group": "Pnma", "property": "orbital make-up of the electronic states", "method": {"name": "r²SCAN, with Löwdin's projections of the states", "program": "our DFT code", "known_error": "In our tests on 61 crystals, our DFT code and VASP agreed within 0.05 eV on a centre and 1 point on a share nine times in ten, but another choice of orbitals often changes a share by 10 to 60% of itself, and typically moves a centre by 0.1 eV, or by 0.3 for an early metal's d and 0.7 for a metal's p."}, "notes": ["Our DFT code projects the states on free atoms' orbitals, made orthogonal by Löwdin's method, and our own script averages over energy, so counts and shares are approximate.", "A shell's centre is the mean energy of the middle 80% of its filled states, over all its element's atoms, and its marks are the means around their 10% and 90% points. Its count includes its share of the bonds, so a formally empty shell has one too.", "In our tests against measurement (in arXiv:1505.05245 and arXiv:2007.11150), r²SCAN put the d states of Zn and Cd 1.6 to 3.2 eV too high.", "Energies are from the valence-band top, and states are counted down to −12 eV, or −17 for Cd 4d. A shell may have gaps between its marks, so its centre is a mean and needn't be a level. Weight in a distant band can pull a mark far out, and the centre too.", "The shares of the highest filled and the lowest empty state are means over any states that are degenerate with them. Those within 0.3 eV can differ, since a flatter band nearby can outweigh that state.", "The values leave out spin–orbit coupling.", "The remaining notes are on the crystal's structure and ground state.", "Nearly all the compounds of Fr from which the hull is built are copies of like elements' compounds, so a missing competing phase is likelier than usual.", "The gap in r²SCAN is typically 20 to 30% too narrow, by our tests."], "caution": "Some of these results are doubtful; see the notes after them.", "values": {"filled_shells": {"Cd 4d": {"electrons_per_atom": 10.0, "centre_eV": -6.62, "lower_mark_eV": -6.9, "upper_mark_eV": -6.0}, "H 1s": {"electrons_per_atom": 1.6, "centre_eV": -0.91, "lower_mark_eV": -4.8, "upper_mark_eV": -0.2}}, "shares_within_0.3_eV_of_the_valence_band_top_percent": {"H 1s": 84, "Cd 4d": 5, "the rest": 11}, "shares_within_0.3_eV_of_the_conduction_band_bottom_percent": {"H 1s": 5, "the rest": 94}, "shares_of_the_highest_filled_state_percent": {"H 1s": 86, "Cd 4d": 5, "the rest": 9}, "shares_of_the_lowest_empty_state_percent": {"H 1s": 4, "the rest": 96}}, "structure": {"cell": {"a": 8.944, "b": 6.641, "c": 11.708}, "sites": [["Fr", "4c", 0.0155, 0.25, 0.1891], ["Fr", "4c", 0.3362, 0.25, 0.907], ["Cd", "4c", 0.259, 0.25, 0.5833], ["H", "4c", 0.1928, 0.25, 0.4342], ["H", "4c", 0.463, 0.25, 0.5932], ["H", "8d", 0.1837, 0.0237, 0.6525]], "relaxed_in": "r²SCAN", "starting_structure": "a guess, made by putting other elements into another crystal's structure, with its cell estimated from like compounds, by learned potentials and a fit to DFT's volumes"}, "ground_state": {"method": "r²SCAN", "program": "our DFT code", "energy_above_hull_meV_per_atom": 0, "magnetic_order": "none"}, "notes_on_the_results": {"notes": ["The rest of the states lies in shells that aren't named, such as most elements' outer s, or in no orbital, as between the atoms. At the conduction-band bottom it is so large that the named shells are a poor description. Most metals' empty p shells aren't projected on, so their neighbours' counts and shares take in part of that weight."]}, "run_times": {"this_property": ["Our DFT code, r²SCAN single point with density of states (28 atoms, 36 k-points, 315-point k-mesh for the density of states): 2.7 min on 16 vCPUs (Intel Xeon)."]}}